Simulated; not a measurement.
{"formula": "VRu2Ir", "space_group": "Amm2", "property": "Mössbauer parameters", "of": {"nucleus": "99Ru"}, "method": {"name": "r²SCAN", "program": "dft", "known_error": "In our tests its isomer shifts missed 11 measured ones by 0.06 mm/s on average, of a range of 1.9."}, "notes": ["The parameters are for atoms at rest. Velocities are for the γ ray of 89.4 keV. The coupling is eQVzz, for the excited level's tabulated quadrupole moment Q of +231 mb (Stone, IAEA, INDC(NDS)-0833, 2021). A site's number counts its element's sites in the structure's order.", "The hyperfine field rests on the calculated magnetic order, leaves out its orbital and dipolar parts, which can be as large, and isn't given as a value. In our tests on two oxides, with parallel spins, it was 0.9 and 2.9 times the measured one.", "The isomer shift is against Ru metal, from the density at the nucleus by a straight line that is fitted to the measured shifts of 11 sites. Four of those are complex ions, which we calculated in salts of our own choice. We haven't compared this nucleus's calculated couplings with measured ones.", "Spin–orbit coupling is left out, which can move the gradients at and beside Ir. In our tests it moved some heavy elements' by next to nothing, and Bi's in Bi₂Se₃ by over half.", "The gradients are those of the magnetic state, whose order, uneven filling of the orbitals or slight distortion can give a site a gradient or an asymmetry that the structure's symmetry forbids.", "Where the asymmetry is near 1, the signs and Vzz's axis say little.", "The remaining notes are on the crystal's structure and ground state.", "r²SCAN can give a metal moments that are too large, or that the real one lacks, and can choose the wrong order."], "values": {"sites": {"Ru1": {"isomer_shift_mm_per_s": 0.01, "quadrupole_coupling_mm_per_s": 0.11, "Vzz_1e21_V_per_m2": 1.38, "asymmetry": 0.89, "Vzz_axis": "along c", "contact_hyperfine_field_T": null}, "Ru2": {"isomer_shift_mm_per_s": 0.01, "quadrupole_coupling_mm_per_s": 0.09, "Vzz_1e21_V_per_m2": 1.1, "asymmetry": 0.45, "Vzz_axis": "along a", "contact_hyperfine_field_T": null}, "Ru3": {"isomer_shift_mm_per_s": 0.02, "quadrupole_coupling_mm_per_s": -0.03, "Vzz_1e21_V_per_m2": -0.44, "asymmetry": 0.93, "Vzz_axis": "along a", "contact_hyperfine_field_T": null}}, "mean_isomer_shift_mm_per_s": 0.01}, "structure": {"cell": {"a": 4.266, "b": 5.415, "c": 9.396}, "sites": [["V", "2a", 0, 0, 0], ["V", "2b", 0.5, 0, 0.3349], ["Ru", "2a", 0, 0, 0.498], ["Ru", "2b", 0.5, 0, 0.8365], ["Ru", "4d", 0, 0.2474, 0.2538], ["Ir", "4e", 0.5, 0.2483, 0.0826]], "relaxed_in": "r²SCAN", "starting_structure": "a calculated one from the Open Quantum Materials Database"}, "ground_state": {"method": "r²SCAN", "program": "dft", "energy_above_hull_meV_per_atom": 28, "magnetic_order": "ferromagnetic"}, "notes_on_the_results": {"notes": ["At Ru1 the calculation gives a contact hyperfine field of +5.2 T, counted as positive along the crystal's net spin moment.", "At Ru2 the calculation gives a contact hyperfine field of +3.5 T, counted as positive along the crystal's net spin moment.", "At Ru3 the calculation gives a contact hyperfine field of +4.8 T, counted as positive along the crystal's net spin moment.", "By Löwdin's projections, Ru1's d orbitals hold 7.28 electrons, and dxy + dx²−y² − (dxz + dyz)/2 − dz² is 0.00, with z along the axis of Vzz; Ru2's d orbitals hold 7.28 electrons, and dxy + dx²−y² − (dxz + dyz)/2 − dz² is −0.01, with z along the axis of Vzz; Ru3's d orbitals hold 7.28 electrons, and dxy + dx²−y² − (dxz + dyz)/2 − dz² is +0.02, with z along the axis of Vzz. These counts move charge from anions to cations, so they compare only between sites with like neighbours, and to about 0.03 electron. A positive imbalance makes Vzz more positive, but uneven p orbitals, which aren't counted, often outweigh it.", "The remaining notes are on the crystal's structure and ground state.", "Another structure of this formula, one from OQMD in space group P1, lies 21 meV per atom below the crystal."]}, "run_times": {"this_property": ["r²SCAN single point with electric field gradients, 2 runs (8 atoms, spin-polarised): 1.9 min (1,728 k-points) and 5.0 min (3,510 k-points) on 16 vCPUs (Intel Xeon).", "r²SCAN single point (8 atoms, 864 k-points, spin-polarised): 99 s on 16 vCPUs (Intel Xeon).", "Together these used 2.3 vCPU-hours."]}}